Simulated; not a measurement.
{"formula": "Ti2Pd", "space_group": "I4/mmm", "property": "vacancy", "of": {"defect": "Ti vacancy", "ends_as": "Pd on Ti's site beside a vacancy of Pd", "charge": 0}, "method": {"name": "r²SCAN supercell, relaxed in a fixed cell", "program": "dft", "known_error": "In 25 pure metals the vacancy's energy was 0.3 eV from the measured one on average and up to 1.1 eV off; no alloy or metallic compound was checked, and of magnetic compounds only two oxides, whose O vacancies were 0.3 and 0.9 eV too high."}, "notes": ["It is in a supercell of 54 atoms that repeats every 9.3 Å.", "In the compound the chemical potential of Ti is at most its element's, and wherever it is lower, the vacancy costs less by as much."], "caution": "Some of these results are doubtful; see the notes after them.", "values": {"formation_energy_with_its_atom_put_in_its_element_eV": 2.42, "the_same_with_no_atom_moved_eV": 2.91, "element_as": "ω-Ti (space group P6/mmm, lower in r²SCAN than its usual form)", "change_of_net_moment_muB": null}, "structure": {"cell": {"a": 3.102, "c": 9.933}, "sites": [["Ti", "4e", 0, 0, 0.3359], ["Pd", "2a", 0, 0, 0]], "relaxed_in": "r²SCAN", "starting_structure": "a measured one from the Crystallography Open Database"}, "ground_state": {"method": "r²SCAN", "program": "dft", "energy_above_hull_meV_per_atom": 0, "magnetic_order": "none"}, "notes_on_the_results": {"notes": ["Relaxing moves the nearest atoms: 4 Pd by between 2.54 Å inwards and 0.12 Å outwards; 9 Ti by between 0.20 Å inwards and 0.06 Å outwards. One Pd atom moves into the empty site and leaves its own, so the defect is an antisite beside a vacancy of Pd. The distances that shorten by 0.4 Å or more, to under 3.6 Å, are 1 Pd–Ti from 3.34 to 2.68 Å, 2 Pd–Ti from 4.56 to 2.74 Å, 1 Pd–Ti from 5.51 to 2.85 Å, 1 Pd–Pd from 4.39 to 2.91 Å, 2 Pd–Ti from 5.17 to 3.25 Å and 1 Pd–Pd from 5.43 to 3.45 Å.", "A learned potential (PET-OMat) gave DFT its first guess. It also pushed the atoms around this vacancy to look for other minima, and the lowest that it reached in that way led DFT to the form that counts. Such a search can miss a still lower one. Also relaxed: the same site from its first guess, 0.39 eV higher (its largest move is Ti's 0.07 Å).", "It came out with a moment of 2.4 μB, which isn't settled, since r²SCAN gives false moments to some non-magnetic metals."]}, "run_times": {"this_property": ["The learned potential PET-OMat, relaxations of a supercell with a vacancy (53 atoms, 1 defect position): 26 s on 16 vCPUs (Intel Xeon).", "r²SCAN relaxation in a fixed cell, 5 runs (3×3×3 k-mesh): from 2.1 min (53 atoms, 4 steps) to 24 min (53 atoms, spin-polarised, 6 steps) on 16 vCPUs, summing to 48 min.", "r²SCAN single point, 5 runs (53 atoms, 3×3×3 k-mesh, spin-polarised): 3.6 to 8.2 min each on 16 vCPUs, summing to 32 min.", "r²SCAN single point, 2 runs (3 atoms): 2 s (486 k-points) and 6 s (3,456 k-points) on 4 vCPUs (AMD EPYC).", "r²SCAN single point (53 atoms, 192 k-points, spin-polarised): 18 min on 32 vCPUs (AMD EPYC).", "Together these used 31 vCPU-hours.", "Its runs, timed or not, include those on the perfect crystal, but not any shared ones behind its element's energy."]}}